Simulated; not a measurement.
{"formula": "Mg2AuAl", "space_group": "P6_3/mmc", "property": "Mössbauer parameters", "of": {"nucleus": "197Au"}, "method": {"name": "r²SCAN", "program": "dft", "known_error": "Those of linear gold(I) were 11 to 38% too small, and those of square-planar gold(III) up to 1.9 mm/s off, most of all where the measured one is near zero."}, "notes": ["Spin–orbit coupling is left out, which can move the gradients at and beside Au. In our tests it moved some heavy elements' by next to nothing, and Bi's in Bi₂Se₃ by over half.", "The line was fitted to shifts from −1.47 to +2.45 mm/s, so one outside that range may be further off."], "values": {"sites": {"Au": {"isomer_shift_mm_per_s": null, "quadrupole_splitting_mm_per_s": 0.9, "Vzz_1e21_V_per_m2": 8.5, "asymmetry": 0, "Vzz_axis": "along c (towards a neighbouring Mg)"}}}, "structure": {"cell": {"a": 4.483, "c": 8.525}, "sites": [["Mg", "4f", "1/3", "2/3", 0.5813], ["Au", "2c", "1/3", "2/3", 0.25], ["Al", "2b", 0, 0, 0.25]], "relaxed_in": "r²SCAN", "starting_structure": "a calculated one from the Alexandria database"}, "ground_state": {"method": "r²SCAN", "program": "dft", "energy_above_hull_meV_per_atom": 8, "magnetic_order": "none"}, "notes_on_the_results": {"notes": ["The parameters are for atoms at rest. Velocities are for the γ ray of 77.3 keV. The splitting has the sign of eQVzz, for the ground level's tabulated quadrupole moment Q of +547 mb (Stone, IAEA, INDC(NDS)-0833, 2021).", "At Au the isomer shift comes out as +4.39 mm/s.", "By Löwdin's projections in the DFT code, Au's d orbitals hold 9.66 electrons, and dxy + dx²−y² − (dxz + dyz)/2 − dz² is −0.04, with z along the axis of Vzz. These counts move charge from anions to cations, so they compare only between sites with like neighbours, and to about 0.03 electron. A positive imbalance makes Vzz more positive, but uneven p orbitals, which aren't counted, often outweigh it.", "The isomer shift is against a source in Pt, from the density at the nucleus by a straight line that is fitted to the measured shifts of 12 sites. It misses those by nearly a fifth of their range, so the shift isn't given as a value."]}, "run_times": {"this_property": ["r²SCAN single point with electric field gradients (8 atoms, 3,240 k-points): 33 s on 4 vCPUs (Intel Xeon).", "r²SCAN single point with electric field gradients on a coarser k-mesh as a check (8 atoms, 1,568 k-points): 13 s on 4 vCPUs (Intel Xeon).", "r²SCAN single point (8 atoms, 726 k-points): 12 s on 4 vCPUs (AMD EPYC).", "Together these used 3.9 vCPU-minutes."]}}